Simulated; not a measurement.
{"formula": "C10H24CdCl2N4S2", "space_group": "P-1", "property": "electric field gradients and quadrupole couplings", "method": {"name": "r²SCAN+rVV10", "program": "dft", "known_error": "In our tests on 74 crystals, 83 quadrupole couplings of various elements lay typically 10% from the measured ones, and within 25% four times in five, though small ones can be far off."}, "notes": ["The gradients are for atoms at rest. Vzz is the tensor's principal value of largest size. A coupling is the size of eQVzz/h, for the isotope's tabulated quadrupole moment Q (Stone, IAEA, INDC(NDS)-0833, 2021). A site's number counts its element's sites in the structure's order.", "Our tests had no ²H, and no ¹⁴N in a molecule. Where water or a CH₃, NH₃ or NH₄ group turns, a measured coupling is an average, and can be far smaller.", "The remaining notes are on the crystal's structure and ground state.", "The gap in r²SCAN+rVV10 is typically 20 to 30% too narrow, by our tests."], "structure": {"cell": {"a": 5.901, "b": 8.599, "c": 9.826, "alpha": 107.09, "beta": 105.01, "gamma": 101.02}, "sites": [["N", "2i", 0.3918, 0.6754, 0.1653], ["N", "2i", 0.3901, 0.0439, 0.1572], ["H", "2i", 0.1482, 0.5533, 0.3294], ["H", "2i", 0.1703, 0.1199, 0.6348], ["H", "2i", 0.1872, 0.7744, 0.3773], ["H", "2i", 0.253, 0.4455, 0.7252], ["H", "2i", 0.2403, 0.1131, 0.4686], ["H", "2i", 0.2831, 0.5526, 0.1001], ["H", "2i", 0.292, 0.4288, 0.55], ["H", "2i", 0.2874, 0.7561, 0.1518], ["H", "2i", 0.3495, 0.698, 0.509], ["H", "2i", 0.4037, 0.0311, 0.5962], ["H", "2i", 0.4663, 0.2997, 0.8763], ["H", "2i", 0.4759, 0.4283, 0.2789], ["Cd", "1a", 0, 0, 0], ["C", "2i", 0.2812, 0.679, 0.3893], ["C", "2i", 0.3186, 0.1313, 0.5877], ["C", "2i", 0.3875, 0.4471, 0.6671], ["C", "2i", 0.3999, 0.8919, 0.8137], ["C", "2i", 0.5059, 0.3054, 0.6705], ["S", "2i", 0.1078, 0.8014, 0.7656], ["Cl", "2i", 0.1496, 0.28, 0.9471]], "relaxed_in": "r²SCAN+rVV10", "starting_structure": "a measured one from the Crystallography Open Database"}, "values": {"sites": {"N1": {"Vzz_1e21_V_per_m2": 1.23, "asymmetry": 0.44, "isotope": "14N", "quadrupole_coupling_size_MHz": 0.61, "highest_NQR_line_MHz": 0.525}, "N2": {"Vzz_1e21_V_per_m2": -3.47, "asymmetry": 0.32, "isotope": "14N", "quadrupole_coupling_size_MHz": 1.71, "highest_NQR_line_MHz": 1.43}, "H1": {"Vzz_1e21_V_per_m2": 2.73, "asymmetry": 0.03, "isotope": "2H", "quadrupole_coupling_size_MHz": 0.189, "highest_NQR_line_MHz": 0.143}, "H2": {"Vzz_1e21_V_per_m2": 2.76, "asymmetry": 0.04, "isotope": "2H", "quadrupole_coupling_size_MHz": 0.191, "highest_NQR_line_MHz": 0.145}, "H3": {"Vzz_1e21_V_per_m2": 2.78, "asymmetry": 0.04, "isotope": "2H", "quadrupole_coupling_size_MHz": 0.192, "highest_NQR_line_MHz": 0.146}, "H4": {"Vzz_1e21_V_per_m2": 2.77, "asymmetry": 0.03, "isotope": "2H", "quadrupole_coupling_size_MHz": 0.192, "highest_NQR_line_MHz": 0.145}, "H5": {"Vzz_1e21_V_per_m2": 2.75, "asymmetry": 0.04, "isotope": "2H", "quadrupole_coupling_size_MHz": 0.19, "highest_NQR_line_MHz": 0.145}, "H6": {"Vzz_1e21_V_per_m2": 2.79, "asymmetry": 0.03, "isotope": "2H", "quadrupole_coupling_size_MHz": 0.193, "highest_NQR_line_MHz": 0.146}, "H7": {"Vzz_1e21_V_per_m2": 2.8, "asymmetry": 0.04, "isotope": "2H", "quadrupole_coupling_size_MHz": 0.194, "highest_NQR_line_MHz": 0.147}, "H8": {"Vzz_1e21_V_per_m2": 3.04, "asymmetry": 0.05, "isotope": "2H", "quadrupole_coupling_size_MHz": 0.21, "highest_NQR_line_MHz": 0.16}, "H9": {"Vzz_1e21_V_per_m2": 2.8, "asymmetry": 0.02, "isotope": "2H", "quadrupole_coupling_size_MHz": 0.193, "highest_NQR_line_MHz": 0.146}, "H10": {"Vzz_1e21_V_per_m2": 2.79, "asymmetry": 0.03, "isotope": "2H", "quadrupole_coupling_size_MHz": 0.193, "highest_NQR_line_MHz": 0.146}, "H11": {"Vzz_1e21_V_per_m2": 2.65, "asymmetry": 0.02, "isotope": "2H", "quadrupole_coupling_size_MHz": 0.183, "highest_NQR_line_MHz": 0.138}, "H12": {"Vzz_1e21_V_per_m2": 2.75, "asymmetry": 0.04, "isotope": "2H", "quadrupole_coupling_size_MHz": 0.19, "highest_NQR_line_MHz": 0.144}, "Cd": {"Vzz_1e21_V_per_m2": -5.4, "asymmetry": 0.28}, "C1": {"Vzz_1e21_V_per_m2": 0.77, "asymmetry": 0.08}, "C2": {"Vzz_1e21_V_per_m2": 0.85, "asymmetry": 0.04}, "C3": {"Vzz_1e21_V_per_m2": 0.83, "asymmetry": 0.05}, "C4": {"Vzz_1e21_V_per_m2": -3.35, "asymmetry": 0.05}, "C5": {"Vzz_1e21_V_per_m2": 4.01, "asymmetry": 0.01}, "S": {"Vzz_1e21_V_per_m2": 20.8, "asymmetry": 0.22, "isotope": "33S", "quadrupole_coupling_size_MHz": 35.0, "highest_NQR_line_MHz": 17.6}, "Cl": {"Vzz_1e21_V_per_m2": 5.73, "asymmetry": 0.42, "Vzz_axis": "at 63° to the line to its nearest atom, an H", "isotope": "35Cl", "quadrupole_coupling_size_MHz": 11.3, "highest_NQR_line_MHz": 5.82}}}, "ground_state": {"method": "r²SCAN+rVV10", "program": "dft", "energy_above_hull_meV_per_atom": 109, "magnetic_order": "none"}, "notes_on_the_results": {"notes": ["By Löwdin's projections, Cl's p orbital along the axis of Vzz holds 1.86 electrons, and the two across it 1.92 each on average. These counts move charge from anions to cations, so they compare only between sites with like neighbours, and to about 0.03 electron. In our tests an imbalance of under 0.2 electron followed the gradient poorly.", "The remaining notes are on the crystal's structure and ground state.", "Its volume ends 5% smaller than in the measured structure from which it began. The calculation leaves out thermal and zero-point expansion."]}, "run_times": {"this_property": ["r²SCAN+rVV10 single point with electric field gradients (43 atoms, 96 k-points): 19 s on 16 vCPUs (AMD EPYC).", "r²SCAN+rVV10 single point (43 atoms, 96 k-points): 34 s on 16 vCPUs (AMD EPYC).", "Together these used 14 vCPU-minutes."]}}